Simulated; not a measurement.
{"property": "capture of carriers at a defect's level", "host": "4H-SiC", "formula": "SiC", "space_group": "P6_3mc", "defect": "Be on a site of Si next to Cl on a site of C", "symbol": "Be_Si–Cl_C", "level": "(0/-1)", "lies_on": "the hexagonal site of C and the quasi-cubic site of Si", "series": ["Capture at the levels of Be_Si–Cl_C in 4H-SiC", "Capture at the (0/-1) level of Be_Si in 4H-SiC, alone and with a neighbouring defect", "Capture at the (0/-1) level of Cl_C in 4H-SiC, alone and with a neighbouring defect"], "method": "Every value is calculated by DFT, and not measured, in our plane-wave PAW DFT code. Each is under its method's name: the screened hybrid HSE06; DD-r²SCAN, which is r²SCAN with a share of 1/ε∞ = 0.151 of unscreened exact exchange; the middle-range hybrid HISS; or plain r²SCAN, whose gap is too narrow. The cell has 160 sites, on r²SCAN's lattice, with a shifted 2×2×2 k-mesh and smooth cutoffs centred on 390 eV (HSE06, DD-r²SCAN, HISS and r²SCAN). Each charge's start came from a search of many sites, shapes and spins in r²SCAN and HSE06, on an earlier build. HSE06 relaxed those starts. To find two states that a downhill path joins, one charge's structure is then given the other charge and relaxed. Each method relaxed both states at those spins, and followed each along the line through the minima, with closed shells kept unpolarised. Lower electronic states were searched for at both minima's structures, and not at the other points. The points take a looser SCF tolerance than the default, which moved a test's energy by under 0.2 meV. Where the carrier leaves its orbital on the defect, the difference of the two curves is extended as a straight line. Levels have Kumagai and Oba's correction (Phys. Rev. B 89, 195205), and count from that method's own band edges. The ions beyond the cell are added, as a second vibration that a point charge displaces, to the relaxation energies, Huang–Rhys factors, light, barriers and cross-sections. Cross-sections follow Alkauskas, Yan and Van de Walle (Phys. Rev. B 90, 075202), on each method's anharmonic curves. All take HSE06's electron–phonon coupling with the bands within 26 meV of the edge, uncorrected for the cell's charge, and a point charge's Sommerfeld factor at HSE06's harmonic mean mass. That analysis is by our own code. There is no spin–orbit coupling, dispersion term, vibrational entropy or narrowing of the gap by vibrations.", "lab_check": {"result": "This kind missed most of the marks that were set before it was compared with measurements. Only its levels passed. The figures are HSE06's, mostly for Si, Ge and GaN, and no gate oxide or silicon nitride was checked.", "levels": "Passed in HSE06 and DD-r²SCAN, and missed in the other two. 55 of 57 were found, and missed by 0.13 eV on average (10% of the gap), and by up to 0.67. DD-r²SCAN's missed by 0.13, HISS's by 0.18 and r²SCAN's by 0.28. Differences within a host missed by 0.14 eV, which is 90% of their mean size, though those over 0.2 eV had the right sign in 93% of pairs. The only three in oxides (Ga₂O₃ and ZnO) were all about 0.4 eV too shallow (34 to 71% of their depth). HSE06's gaps of GaN and AlN are 8% too narrow, and the other hybrids' 5 to 16% too wide. Oxides' gaps may be further off.", "relaxation_energies": "Missed. 20 were too large by 0.17 eV on average (53% of the measured mean), as an offset and not a factor, and the other hybrids' were larger still. In GaN about 0.07 eV of that comes from how the measured ones are defined. Changes within a host were good to 28%, and those over 0.1 eV had the right sign in 96% of pairs. Ten phonon energies were 37% too low, largely as they leave out the ions beyond the cell.", "light": "Missed. All 16 energies were too low, by 0.45 eV on average (17%; DD-r²SCAN's missed by 12% and HISS's by 11%) and by up to 1.3 in ZnO, though changes over 0.2 eV within a host all had the right sign. Ten widths in GaN were within 11% on average, but their order was unreliable.", "cross_sections": "Missed badly. 30 of 44 got a value. The 16 that release under three times their relaxation energy were off by a median factor of 10, and by up to 10⁵. The other 14 were off by a median factor of about 6,000, and by up to 10¹⁰ or more, nearly all too low, as were all 7 at attractive centres.", "barriers": "Missed. The cross-sections' own had a value for only 11, which missed by 0.02 eV on average, or as much as their size. Of the 16 classical barriers on the curves, 8 were under 0.1 eV, and the rest were 0.12 to 2.3 eV. So a high barrier or a small cross-section here doesn't show that the real capture is slow."}, "known_error": "A random sample, of 69 levels of 25 defects, was repeated in HSE06 in a cell about twice as large, at one k-point. In gaps over 2 eV the levels moved by 0.3% of the gap on average, the relaxation energies by 1.5% of their mean and the barriers by 5% of theirs. In narrower gaps those were 1.3%, 7% and 27%, the last mostly in a few cases. Cross-sections typically moved under twofold, but at worst by over 10⁵ (in Ge). By the later, fuller set of those repeats, about one in nine distances between the minima, and one in seven Huang–Rhys factors, moved by 10% or more. Searching 26 crossings in all coordinates changed their barriers by about 20% of their mean, and lowered 5 by over 0.1 eV. In a small cell, VASP's HSE06 repeated 172 sums of the two relaxation energies to 0.3% of their mean in the wider gaps, and to 0.5% in the narrower. In one more it ended in another electronic state, and was 55% higher. A barrier that rests on an extended curve is rough. Searching 61 defects again, with three times the random moves, found a lower state at 7 of their 183 stable charges (4%).", "definitions": "Q is the mass-weighted distance along the straight line from the higher charge's minimum (x = 0) to the lower's (x = 1). A charge's relaxation energy is its energy at the other's structure above its own minimum. Its phonon energy is from the cell's curvature along Q about that minimum, and its Huang–Rhys factor counts the phonons in its relaxation. A barrier on the curves is the least classical energy at which the two states meet, with the carrier at its band's edge. Tunnelling or a crossing off the line can make a real activation energy far lower, and a repulsive centre's field adds to it. Marcus's is (released − λ)²/4λ, for the mean relaxation energy λ, where the two are within twofold. A capture is inverted if it releases more than the final charge's relaxation energy. Light's energies are vertical ones, between the level and that band's edge. They're given where they lie in the gap and both charges keep the carrier on the defect, and don't show that it glows. A width is at half height, for a Gaussian. It takes one vibration along the line for all those in the cell, and so is narrower than they would give wherever soft and stiff ones both take part. A cross-section is for direct capture by many phonons alone, into one final structure, and is the coefficient over √(3kT/m), with the density-of-states mass. It leaves out capture through excited or hydrogen-like states, other vibrations, Auger capture and light, so a real one can be far larger. The carrier is taken to be in its band, though many oxides trap holes by themselves. A host's atom between the sites, with an empty site beside it, has sometimes just swung aside by about 1 Å, with its bonds whole. A small v is a vacancy.", "notes_with_values_in_HSE06_unless_they_name_another_method": ["Some of these results are doubtful; see the notes after them."], "band_gap_eV": {"HSE06": 3.14, "DD-r²SCAN": 3.5, "HISS": 3.68, "r²SCAN": 2.61}, "level_above_valence_band_eV": {"HSE06": 2.85, "DD-r²SCAN": 3.03, "HISS": 3.26, "r²SCAN": 2.43}, "distance_between_the_minima_u½Å": {"HSE06": 1.02, "DD-r²SCAN": 1.02, "HISS": 1.04, "r²SCAN": 1.0}, "longest_move_of_an_atom_Å": {"HSE06": 0.14, "DD-r²SCAN": 0.13, "HISS": 0.13, "r²SCAN": 0.14}, "part_of_each_relaxation_energy_from_ions_beyond_the_cell_eV": 0.09, "states": [{"charge": 0, "net_spin_μB": 1, "structure_in_HSE06": "One Be lies 0.41 Å from a 4-fold site of Si, with 3 C at 1.80 to 1.81 Å and 1 Cl at 2.23 Å. One Cl lies on a 4-fold site of C, with 3 Si at 2.21 to 2.51 Å and 1 Be at 2.23 Å. Those two atoms are 2.23 Å apart.", "relaxation_energy_eV": {"HSE06": 0.54, "DD-r²SCAN": 0.58, "HISS": 0.63, "r²SCAN": 0.51}, "phonon_energy_meV": {"HSE06": 56, "DD-r²SCAN": 60, "HISS": 62, "r²SCAN": 56}, "Huang_Rhys_factor": {"HSE06": 8.7, "DD-r²SCAN": 9.0, "HISS": 9.6, "r²SCAN": 8.2}}, {"charge": -1, "net_spin_μB": 0, "structure_in_HSE06": "One Be lies 0.40 Å from a 4-fold site of Si, with 3 C at 1.81 Å and 1 Cl at 2.22 Å. One Cl lies on a 4-fold site of C, with 3 Si at 2.20 to 2.65 Å and 1 Be at 2.22 Å. Those two atoms are 2.22 Å apart. Of the host's other atoms, these have drawn together: Si–Si from 3.08 to 2.47 Å, Si–Si from 3.08 to 2.48 Å and Si–Si from 3.08 to 2.48 Å.", "relaxation_energy_eV": {"HSE06": 0.4, "DD-r²SCAN": 0.45, "HISS": 0.49, "r²SCAN": 0.37}, "phonon_energy_meV": {"HSE06": 58, "DD-r²SCAN": 61, "HISS": 63, "r²SCAN": 56}, "Huang_Rhys_factor": {"HSE06": 6.1, "DD-r²SCAN": 6.6, "HISS": 7.1, "r²SCAN": 5.7}}], "electron_capture": {"reaction": "Be_Si–Cl_C(0) + e⁻ → Be_Si–Cl_C(-1)", "centre": "neutral", "energy_released_eV": {"HSE06": 0.29, "DD-r²SCAN": 0.47, "HISS": 0.43, "r²SCAN": 0.17}, "barrier_on_the_curves_eV": {"HSE06": 0.01, "DD-r²SCAN": 0.0, "HISS": 0.0, "r²SCAN": 0.03}, "Marcus's_barrier_eV": {"HSE06": 0.02, "DD-r²SCAN": 0.0, "HISS": 0.01, "r²SCAN": 0.04}, "absorbed_light_that_frees_the_carrier_eV": {"HSE06": 0.83, "DD-r²SCAN": 1.06, "HISS": 1.06, "r²SCAN": 0.68}, "direct_multiphonon_cross_section_at_300_K_cm²": {"HSE06": 1.5e-14, "DD-r²SCAN": 2.1e-14, "HISS": 1.7e-14, "r²SCAN": 6e-15}, "its_range_among_the_hybrids_in_decades": 0.1, "in_HSE06": {"coupling_eV_per_u½Å": 0.095, "coupling_taken_at": "Be_Si–Cl_C(-1)", "Sommerfeld_factor_at_300_K": 1.0, "coefficient_at_300_K_cm³_per_s": 2.9e-07, "cross_section_cm²": {"150 K": 2.2e-14, "450 K": 1.1e-14}, "its_activation_energy_near_300_K_eV": -0.02}}, "hole_capture": {"reaction": "Be_Si–Cl_C(-1) + h⁺ → Be_Si–Cl_C(0)", "centre": "attractive", "energy_released_eV": {"HSE06": 2.85, "DD-r²SCAN": 3.03, "HISS": 3.26, "r²SCAN": 2.43}, "barrier_rests_on_an_extended_curve_in": "HSE06, DD-r²SCAN, HISS and r²SCAN", "barrier_on_the_curves_eV": {"HSE06": "over 2.5", "DD-r²SCAN": "over 2.5", "HISS": "over 2.5"}, "Marcus's_barrier_eV": {"HSE06": "over 2.5", "DD-r²SCAN": "over 2.5", "HISS": "over 2.5", "r²SCAN": 2.29}, "emitted_light_eV": {"HSE06": 2.31, "DD-r²SCAN": 2.44, "HISS": 2.62, "r²SCAN": 1.93}, "its_width_at_0_K_eV": {"HSE06": 0.48, "DD-r²SCAN": 0.5, "HISS": 0.53, "r²SCAN": 0.47}, "absorbed_light_that_frees_the_carrier_eV": {"DD-r²SCAN": 3.48}, "doubts_on_the_cross_section": "In HSE06 the capture releases over three times its relaxation energy, where one vibration gives far too little, and other routes usually take over. An attractive centre often captures much faster through its hydrogen-like states.", "direct_multiphonon_cross_section_at_300_K_cm²": {"HSE06": "under 1e-24", "DD-r²SCAN": "under 1e-24", "HISS": "under 1e-24", "r²SCAN": 4.1e-24}, "in_HSE06": {"coupling_eV_per_u½Å": 0.01, "coupling_taken_at": "Be_Si–Cl_C(0)", "Sommerfeld_factor_at_300_K": 13.0}}, "agreement_between_methods": {"the_level_lies": {"in the gap's upper half": "HSE06, DD-r²SCAN, HISS and r²SCAN"}, "the_lower_barrier_on_the_curves_is": {"the electron's": "HSE06, DD-r²SCAN, HISS and r²SCAN"}, "the_electron's_capture_is": {"not inverted": "HSE06, HISS and r²SCAN", "inverted": "DD-r²SCAN"}, "the_hole's_capture_is": {"inverted": "HSE06, DD-r²SCAN, HISS and r²SCAN"}, "range_of_λ_among_the_hybrids_as_percent_of_its_mean": 18}, "atoms_in_HSE06": {"orbital_that_takes_the_carrier": "By Löwdin's projections at x = 0.5 and one k-point, which can make like atoms differ, it has 32% on Si3 (mostly p), and 27% on the half of the atoms that is furthest from the defect.", "bonds_and_near_distances_that_change_most_Å_from_0_to_-1": ["Si5–Si3 2.630 → 2.469", "Si6–Si3 2.639 → 2.485", "Si4–Si3 2.625 → 2.475", "Si3–Cl1 2.507 → 2.645", "Si5–C4 1.899 → 1.947", "Si6–C5 1.885 → 1.930"], "columns": "atom | place at x = 0, in Å from the defect's middle | move to x = 1, in Å | moments at x = 0 and 1, in μB | Bader charges likewise", "nearest_atoms": ["Be1 | -0.91 -0.52 0.37 | 0.01 0.00 -0.01 | 0.00 0.00 | 1.66 1.66", "Cl1 | 0.91 0.52 -0.37 | 0.01 0.00 0.00 | 0.02 0.00 | -0.91 -0.91", "C1 | -0.59 -2.13 -0.39 | 0.00 -0.01 0.00 | 0.00 0.00 | -2.88 -2.89", "C2 | -2.14 0.55 -0.39 | 0.00 -0.01 0.00 | 0.00 0.00 | -2.88 -2.88", "C3 | -0.59 -0.34 2.14 | 0.00 -0.01 0.00 | 0.00 0.00 | -2.88 -2.89", "Si1 | 2.75 -0.48 0.34 | -0.01 0.00 -0.01 | 0.01 0.00 | 2.85 2.85", "Si2 | 0.95 0.55 -2.59 | 0.00 0.00 0.02 | 0.00 0.00 | 2.85 2.85", "Si3 | 0.96 2.89 0.45 | 0.00 0.13 0.05 | 0.26 0.00 | 2.43 1.94", "Si4 | -0.57 5.02 0.25 | 0.05 -0.03 0.02 | 0.07 0.00 | 2.84 2.82", "Si5 | 0.96 4.14 2.76 | 0.00 0.00 -0.07 | 0.07 0.00 | 2.83 2.80", "Si6 | 2.49 5.03 0.25 | -0.05 -0.03 0.02 | 0.07 0.00 | 2.84 2.82", "C4 | 0.96 4.12 4.66 | 0.00 0.00 -0.02 | 0.01 0.00 | -2.86 -2.85", "C5 | 4.04 5.91 -0.39 | -0.01 -0.01 0.01 | 0.01 0.00 | -2.86 -2.85"]}, "curves_in_HSE06": {"columns": "x | Q in u½Å | the cell's energy in eV above its own minimum, of Be_Si–Cl_C(0) | of Be_Si–Cl_C(-1). Brackets mark a point that the curve leaves out, as one charge's electrons are changing their state there or before it, and a dash one that wasn't obtained.", "points": ["-3.17 | -3.23 | 2.732 | –", "-2.42 | -2.46 | 1.458 | –", "-1.33 | -1.35 | 0.521 | (1.063)", "-0.58 | -0.59 | 0.120 | 0.647", "0.00 | 0.00 | 0.000 | 0.311", "0.25 | 0.25 | 0.026 | 0.190", "0.50 | 0.51 | 0.106 | 0.091", "0.75 | 0.76 | 0.245 | 0.024", "1.00 | 1.02 | 0.449 | 0.000", "1.61 | 1.64 | 1.239 | 0.179", "2.09 | 2.13 | 2.186 | 0.632", "2.58 | 2.62 | (3.445) | 1.424", "3.06 | 3.12 | (5.053) | 2.624"]}, "host_crystal": {"primitive_cell_Å": ["3.0779 0.0000 0.0000", "-1.5390 2.6655 0.0000", "0.0000 0.0000 10.0772"], "supercell_matrix": [[0, 4, 0], [2, -1, -1], [-5, -2, 0]], "nearest_image_Å": 12.3, "means_over_directions_in_r²SCAN": {"optical_permittivity": 6.64, "static_permittivity": 10.0, "mean_longitudinal_optical_phonon_meV": 121}, "masses_of_one_band_and_valley_in_HSE06": {"electron": {"density_of_states": 0.35, "harmonic_mean": 0.34}, "hole": {"density_of_states": 1.6, "harmonic_mean": 0.68}}}, "notes_on_the_results": {"notes_with_values_in_HSE06_unless_they_name_another_method": ["In HSE06, DD-r²SCAN, HISS and r²SCAN part of the carrier's orbital lies far from the defect's middle, so its values may depend on the cell's size."]}, "run_times": ["HSE06 relaxation and search for lower electronic states in our DFT code, 3 runs (160 atoms): 22 to 25 s each on one H100.", "HSE06 in our DFT code: both charges' relaxations, the points of both curves, and the searches for lower electronic states (160 atoms): 176 s on one H100.", "HSE06 relaxation of the perfect supercell, and band edges in the primitive cell, in our DFT code (160 atoms): 12 s on one H200.", "HSE06 electron–phonon couplings with the band edges in our DFT code (160 atoms): 113 s on one H100.", "DD-r²SCAN in our DFT code: both charges' relaxations, the points of both curves, and the searches for lower electronic states (160 atoms): 193 s on one H100.", "DD-r²SCAN relaxation of the perfect supercell, and band edges in the primitive cell, in our DFT code (160 atoms): 15 s on one H100.", "HISS in our DFT code: both charges' relaxations, the points of both curves, and the searches for lower electronic states (160 atoms): 295 s on one H100.", "HISS relaxation of the perfect supercell, and band edges in the primitive cell, in our DFT code (160 atoms): 33 s on one H200.", "r²SCAN in our DFT code: both charges' relaxations, the points of both curves, and the searches for lower electronic states (160 atoms): 850 s on 32 vCPUs (Intel Xeon 6975P-C).", "r²SCAN relaxation of the perfect supercell, and band edges in the primitive cell, in our DFT code (160 atoms): 17 s on 32 vCPUs (AMD EPYC)."]}